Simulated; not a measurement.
{"formula": "VO(SO4)·6H2O", "space_group": "P-1", "property": "orbital make-up of the electronic states", "method": {"name": "r²SCAN+U+rVV10 (U = 1 eV on V), with Löwdin's projections of the states", "program": "our DFT code", "known_error": "In our tests on eleven compounds of Cr to Ni, VASP's U, which acts on other orbitals than our DFT code's, gave the d states 1 to 9 points more of the valence edge, in one made the lowest empty state another band's, and moved the d states' centre up by up to 0.4 eV and the anion's p down by up to 0.6 in the five where those were compared, while another choice of orbitals often changes a share by 10 to 60% of itself."}, "notes": ["Our DFT code projects the states on free atoms' orbitals, made orthogonal by Löwdin's method, and our own script averages over energy, so counts and shares are approximate.", "A shell's centre is the mean energy of the middle 80% of its filled states, over all its element's atoms, and its marks are the means around their 10% and 90% points. Its count includes its share of the bonds, so a formally empty shell has one too.", "What a shell has below the lowest energy that is counted, as in the 2s bands of N, O and F, is left out, so its count can be short.", "Energies are from the valence-band top, and states are counted down to −12 eV. A shell may have gaps between its marks, so its centre is a mean and needn't be a level. Weight in a distant band can pull a mark far out, and the centre too.", "The U lowers the filled states of the shell that it acts on and raises the empty ones, so these figures depend on its size.", "The shares of the highest filled and the lowest empty state are means over any states that are degenerate with them. Those within 0.3 eV can differ, since a flatter band nearby can outweigh that state.", "The rest of the states lies in shells that aren't named, such as most elements' outer s, or in no orbital, as between the atoms. Most metals' empty p shells aren't projected on, so their neighbours' counts and shares take in part of that weight.", "The remaining notes are on the crystal's structure and ground state.", "r²SCAN+U+rVV10 can choose the wrong magnetic order, or give one to a crystal that really has none.", "A U can give moments to a compound with one d electron that really has none, as it does the metal SrVO₃, and VO₂, whose ions really pair."], "caution": "The crystal's structure or ground state is in some doubt; see the notes after the results.", "values": {"filled_shells": {"V 3d": {"electrons_per_atom": 3.0, "centre_eV": -2.91, "lower_mark_eV": -6.1, "upper_mark_eV": -0.1}, "H 1s": {"electrons_per_atom": 0.4, "centre_eV": -8.16, "lower_mark_eV": -9.4, "upper_mark_eV": -5.4}, "S 3p": {"electrons_per_atom": 1.2, "centre_eV": -6.86, "lower_mark_eV": -8.6, "upper_mark_eV": -4.7}, "O 2p": {"electrons_per_atom": 4.9, "centre_eV": -4.36, "lower_mark_eV": -8.5, "upper_mark_eV": -1.7}}, "shares_within_0.3_eV_of_the_valence_band_top_percent": {"V 3d": 79, "O 2p": 19, "H 1s": 1, "the rest": 1}, "shares_within_0.3_eV_of_the_conduction_band_bottom_percent": {"V 3d": 68, "O 2p": 27, "H 1s": 2, "the rest": 3}, "shares_of_the_highest_filled_state_percent": {"V 3d": 76, "O 2p": 22, "H 1s": 1, "the rest": 1}, "shares_of_the_lowest_empty_state_percent": {"V 3d": 68, "O 2p": 26, "H 1s": 3, "the rest": 3}, "other_spins_edge_below_the_valence_band_top_eV": 1.28, "other_spins_edge_above_the_conduction_band_bottom_eV": 0.75, "top_and_bottom_have_opposite_spins": false}, "structure": {"cell": {"a": 6.136, "b": 7.345, "c": 9.879, "alpha": 93.13, "beta": 102.72, "gamma": 94.18}, "sites": [["V", "2i", 0.0795, 0.2705, 0.2919], ["H", "2i", -0.0098, 0.9535, 0.1476], ["H", "2i", 0.121, 0.4269, 0.6809], ["H", "2i", 0.1413, 0.6311, 0.3854], ["H", "2i", 0.1773, 0.3132, 0.0341], ["H", "2i", 0.1932, 0.5144, 0.0979], ["H", "2i", 0.2601, -0.0027, 0.1868], ["H", "2i", 0.2155, 0.9117, 0.4772], ["H", "2i", 0.2903, 0.7418, 0.9064], ["H", "2i", 0.336, 0.8682, 0.7859], ["H", "2i", 0.3961, 0.8771, 0.3888], ["H", "2i", 0.4913, 0.4379, 0.3169], ["H", "2i", 0.5171, 0.2775, 0.4254], ["S", "2i", 0.4339, 0.2292, 0.8251], ["O", "2i", 0.0302, 0.5277, 0.3443], ["O", "2i", 0.0624, 0.1613, 0.4252], ["O", "2i", 0.1148, 0.0506, 0.1666], ["O", "2i", 0.1308, 0.3896, 0.1052], ["O", "2i", 0.2492, 0.7573, 0.8049], ["O", "2i", 0.2499, 0.1881, 0.8955], ["O", "2i", 0.312, 0.8219, 0.4523], ["O", "2i", 0.3557, 0.7075, 0.073], ["O", "2i", 0.3768, 0.3679, 0.7234], ["O", "2i", 0.4124, 0.3389, 0.3552], ["O", "2i", 0.4733, 0.0566, 0.748]], "relaxed_in": "r²SCAN+U+rVV10 (U = 1 eV on V)", "starting_structure": "a measured one from the Crystallography Open Database"}, "ground_state": {"method": "r²SCAN+U+rVV10", "program": "our DFT code", "energy_above_hull_meV_per_atom": 1, "magnetic_order": "ferromagnetic", "kind_of_order_is_decided_in_this_method": false}, "notes_on_the_results": {"notes": ["The remaining notes are on the crystal's structure and ground state.", "Its volume ends 5% smaller than in the measured structure from which it began. The calculation leaves out thermal and zero-point expansion.", "The magnetic order is undecided, since the lowest states are too close to rank with confidence.", "The gap depends on the order: in r²SCAN+U+rVV10 and on the same k-points, another state, with opposed spins and no net moment, has a gap that is 0.06 eV wider.", "The electrons with a U may settle in several states, and this is the lowest that a search found in this cell."]}, "run_times": {"this_property": ["Our DFT code, r²SCAN+U+rVV10 single point with density of states (50 atoms, 60 k-points, 480-point k-mesh for the density of states, spin-polarised): 3.7 min on 16 vCPUs (AMD EPYC)."]}}